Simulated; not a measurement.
{"formula": "Hf2ZrRh3", "space_group": "P4/mmm", "property": "orbital make-up of the electronic states", "method": {"name": "r²SCAN, with Löwdin's projections of the states", "program": "our DFT code", "known_error": "In our tests on 61 crystals, our DFT code and VASP agreed within 0.05 eV on a centre and 1 point on a share nine times in ten, but another choice of orbitals often changes a share by 10 to 60% of itself, and typically moves a centre by 0.1 eV, or by 0.3 for an early metal's d and 0.7 for a metal's p."}, "notes": ["Our DFT code projects the states on free atoms' orbitals, made orthogonal by Löwdin's method, and our own script averages over energy, so counts and shares are approximate.", "A shell's centre is the mean energy of the middle 80% of its filled states, over all its element's atoms, and its marks are the means around their 10% and 90% points. Its count includes its share of the bonds, so a formally empty shell has one too.", "Energies are from the Fermi level, and states are counted down to −12 eV, or −17 for Hf 5d and Zr 4d. A shell may have gaps between its marks, so its centre is a mean and needn't be a level. Weight in a distant band can pull a mark far out, and the centre too.", "Densities of states are of both spins, and are converged to about 5%, except beside narrow peaks and in dips. Those at the Fermi level are averaged over about 0.1 eV, so beside a steep edge they take in its tail.", "The rest of the states lies in shells that aren't named, such as most elements' outer s, or in no orbital, as between the atoms. Most metals' empty p shells aren't projected on, so their neighbours' counts and shares take in part of that weight.", "These states are calculated without spin–orbit coupling, which would split Hf 5d."], "values": {"filled_shells": {"Hf 5d": {"electrons_per_atom": 2.9, "centre_eV": -3.43, "lower_mark_eV": -5.2, "upper_mark_eV": -0.8}, "Zr 4d": {"electrons_per_atom": 2.9, "centre_eV": -2.26, "lower_mark_eV": -4.5, "upper_mark_eV": -0.2}, "Rh 4d": {"electrons_per_atom": 8.3, "centre_eV": -3.33, "lower_mark_eV": -4.8, "upper_mark_eV": -1.8}}, "states_at_the_fermi_level_per_eV_per_atom": 0.81, "mean_states_per_eV_per_atom_in_ranges_from_the_fermi_level": {"−1.5 to 0 eV": 0.48, "−0.3 to 0 eV": 0.78, "0 to 0.3 eV": 0.78, "0 to 1.5 eV": 1.03}, "shares_at_the_fermi_level_percent": {"Rh 4d": 35, "Zr 4d": 31, "Hf 5d": 22, "the rest": 12}, "states_at_the_fermi_level_per_eV_per_atom_of_its_element": {"Hf 5d": 0.55, "Zr 4d": 1.5, "Rh 4d": 0.57}}, "structure": {"cell": {"a": 3.174, "c": 10.383}, "sites": [["Hf", "2g", 0, 0, 0.3355], ["Zr", "1a", 0, 0, 0], ["Rh", "1d", 0.5, 0.5, 0.5], ["Rh", "2h", 0.5, 0.5, 0.1869]], "relaxed_in": "r²SCAN", "starting_structure": "a calculated one from the Alexandria database"}, "ground_state": {"method": "r²SCAN", "program": "our DFT code", "energy_above_hull_meV_per_atom": 74, "magnetic_order": "none"}, "notes_on_the_results": {"notes": ["Within 1.5 eV of the Fermi level the density of states, per eV and atom and averaged over about 0.1 eV, is highest (1.38) at +1.45 eV. Within 1.5 eV of the Fermi level it is lowest (0.28) at −1.15 eV."]}, "run_times": {"this_property": ["Our DFT code, r²SCAN single point with density of states (6 atoms, 484 k-points, 3,087-point k-mesh for the density of states): 36 s on 4 vCPUs (AMD EPYC)."]}}